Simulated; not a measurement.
{"formula": "InGaS2", "space_group": "I4/mcm", "property": "band gap", "method": {"name": "HSE06, without phonons or spin–orbit coupling, but for the values that name the coupling", "program": "dft", "known_error": "In our tests on 27 semiconductors to which it gave under 1 eV, HSE06 missed the measured gap by 0.2 eV on average."}, "notes": ["HSE06's band edges were sought on its k-mesh, at points where the ground state's bands lie at or near their edges, and where its own levels pointed to a narrower gap. So a place that symmetry doesn't fix is usually taken from those bands, and is only rough.", "The change that spin–orbit coupling makes to the gap is from HSE06 made self-consistent with it.", "Coordinates of k are in the reciprocal axes of the conventional cell."], "structure": {"cell": {"a": 7.855, "c": 6.088}, "sites": [["In", "4a", 0, 0, 0.25], ["Ga", "4b", 0, 0.5, 0.25], ["S", "8h", 0.1553, 0.6553, 0]], "relaxed_in": "r²SCAN", "starting_structure": "a calculated one from the Alexandria database"}, "values": {"band_gap_eV": 0.47, "gap_type": "indirect", "valence_top_at": "near k = (0, 0, 0.58)", "conduction_bottom_at": "zone-boundary point k = (1, 0, 0)", "least_direct_gap_eV": 0.58, "least_direct_gap_at": "zone-boundary point k = (1, 0, 0)", "band_gap_with_spin_orbit_eV": 0.45, "least_direct_gap_with_spin_orbit_eV": 0.56}, "ground_state": {"method": "r²SCAN", "program": "dft", "energy_above_hull_meV_per_atom": 95, "band_gap_eV": 0.2, "magnetic_order": "none"}, "notes_on_the_results": {"notes": ["The remaining notes are on the crystal's structure and ground state.", "Another structure of this formula, one from Alexandria in space group I4/mcm too but with its atoms arranged differently, lies 76 meV per atom below the crystal."]}, "run_times": {"this_property": ["HSE06 single point with band energies, 2 runs (8 atoms, 5×5×5 k-mesh): 10 s (bands at 3 k-points) and 22 s (bands at 4 k-points) on 16 vCPUs.", "r²SCAN+SOC single point with band energies (8 atoms, 4×4×4 k-mesh, with a search for the band edges over many further k-points): 5 s on 16 vCPUs (AMD EPYC).", "HSE06+SOC single point with band energies, 2 runs (8 atoms, 5×5×5 k-mesh): 1.8 min (bands at 2 k-points) and 1.8 min (bands at 3 k-points) on 16 vCPUs (AMD EPYC).", "Together these used 68 vCPU-minutes."]}}